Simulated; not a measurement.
{"formula": "HfPdZn2", "space_group": "F-43m", "property": "relaxed structure and formation energy", "method": {"name": "r²SCAN", "program": "dft", "known_error": "On alloys and other crystals with few anions or none in our tests, it missed measured formation enthalpies by 0.05 eV per atom and volumes by 1.5% on average. Its competing phases and elements may have used any of our builds. Put on one zero, their energies agreed within 0.13 meV per atom in nine of ten, but about one magnetic run in fifty ended in another state."}, "notes": ["A learned potential took the relaxation's first steps, and DFT finished it. No distortion of lower symmetry was looked for, except any that an order of spins or orbitals brings, so the crystal may be unstable against one.", "The values with spin–orbit coupling rest on a further run, with no atom moved. All the others leave it out.", "The hull is built from a list of measured and predicted phases of these elements, in the same method. Most of those were relaxed by a learned potential and then loosely by DFT, which in a few left the potential's cell as it was.", "In our tests the cohesive energies of 22 transition metals missed by 0.4 eV per atom on average, and a compound carries its elements' errors in proportion.", "The states at the Fermi level are averaged over about 0.1 eV.", "A label such as Zn1 counts that element's sites, in the structure's order.", "The formation energy is relative to hcp Hf, fcc Pd (ferromagnetic in r²SCAN, unlike the real metal; the moments lower that metal by about 10 meV per Pd atom) and hcp Zn.", "Our list of phases has no other structure of this formula, so none was compared."], "values": {"formation_energy_eV_per_atom": -0.435, "energy_above_hull_meV_per_atom": 42, "cohesive_energy_eV_per_atom": 3.79, "band_gap_eV": 0.0, "states_at_fermi_level_per_eV_per_atom": 0.37, "unenhanced_sommerfeld_coefficient_mJ_per_K2_per_mol_of_atoms": 0.87, "density_g_per_cm3": 10.94, "volume_Å3_per_atom": 15.78, "magnetic_order": "none", "formation_energy_with_spin_orbit_eV_per_atom": -0.433, "band_gap_with_spin_orbit_eV": 0.0, "states_at_fermi_level_with_spin_orbit_per_eV_per_atom": 0.37, "dimensions_of_bonding": 3, "is_polar": false, "nearest_neighbours_Å": {"Hf–Pd": 2.74, "Hf–Zn": 2.74, "Pd–Zn": 2.74}, "neighbours": {"Hf": "4 Pd at 2.74 Å and 10 Zn (4 at 2.74 and 6 at 3.16 Å)", "Pd": "4 Hf at 2.74 Å and 10 Zn (4 at 2.74 and 6 at 3.16 Å)", "Zn1": "4 Pd at 2.74 Å, 4 Zn at 2.74 Å and 6 Hf at 3.16 Å", "Zn2": "4 Hf at 2.74 Å, 4 Zn at 2.74 Å and 6 Pd at 3.16 Å"}, "lowest_mixture_of_other_formulas": [{"formula": "Hf6Pd8Zn15", "space_group": "Fm-3m", "share_of_atoms": 0.518, "formation_energy_eV_per_atom": -0.483, "structure_is_by_analogy": true}, {"formula": "HfZn2", "space_group": "Fd-3m", "share_of_atoms": 0.268, "formation_energy_eV_per_atom": -0.288, "structure_is_from": "the Materials Project"}, {"formula": "HfPd2Zn", "space_group": "Pmmn", "share_of_atoms": 0.214, "formation_energy_eV_per_atom": -0.699, "structure_is_from": "OQMD"}], "energy_above_that_mixture_meV_per_atom": 42}, "structure": {"cell": {"a": 6.32}, "sites": [["Hf", "4a", 0, 0, 0], ["Pd", "4c", 0.25, 0.25, 0.25], ["Zn", "4b", 0.5, 0.5, 0.5], ["Zn", "4d", 0.75, 0.75, 0.75]], "relaxed_in": "r²SCAN", "before_relaxation": {"source": "a calculated one from the Open Quantum Materials Database", "space_group": "F-43m", "cell": {"a": 6.354}, "sites": [["Hf", "4a", 0, 0, 0], ["Pd", "4c", 0.25, 0.25, 0.25], ["Zn", "4b", 0.5, 0.5, 0.5], ["Zn", "4d", 0.75, 0.75, 0.75]]}}, "notes_on_the_results": {"notes": ["No lower state came from starting with parallel spins."]}, "run_times": {"relaxation_and_ground_state": ["The learned potential PET-MAD, first guess at the structure, which DFT may not use (4 atoms): 11 s on 4 vCPUs (Intel Xeon).", "r²SCAN single point, 4 runs (4 atoms): from 4 s (8×8×8 k-mesh, light settings) to 8 s (5×5×5 k-mesh, spin-polarised) on 4 vCPUs, summing to 24 s.", "r²SCAN relaxation, 2 runs (4 atoms, 4 steps): 8 s (9×9×9 k-mesh) and 17 s (15×15×15 k-mesh) on 4 vCPUs.", "r²SCAN single point with band energies (4 atoms, 9×9×9 k-mesh, bands at 132 k-points): 11 s on 4 vCPUs (AMD EPYC).", "r²SCAN single point with density of states (4 atoms, 13×13×13 k-mesh): 11 s on 4 vCPUs (Intel Xeon).", "r²SCAN+SOC single point with density of states (4 atoms, 13×13×13 k-mesh): 9 s on 16 vCPUs (AMD EPYC).", "Together these used 7.9 vCPU-minutes."]}}